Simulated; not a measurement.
{"formula": "K2Ti2O5", "space_group": "C2/m", "property": "electronic permittivity and Born charges", "method": {"name": "HSE06 perturbation theory, with the ions held, on the structure from r²SCAN", "program": "dft", "known_error": "In our tests of HSE06 on 19 crystals without moments, the electronic permittivity was typically 2% from the measured one, and at worst 35% too low."}, "notes": ["The indices and the reflectance, at normal incidence, hold well below the gap and above the vibrations, and the polarisability is by Clausius and Mossotti's relation. A single permittivity is a mean over directions, and the single index and the reflectance follow from the mean electronic permittivity. The principal indices are listed lowest first, and the birefringence is their spread.", "Tensors have x along a and y in the plane of a and b, and a Born tensor is that of the atom at its site's listed position, with a row for each direction of the field. An element's sites are numbered in the structure's order.", "The structure's stability wasn't tested in HSE06.", "The remaining notes are on the crystal's structure and ground state.", "In a wide-gap oxide of Ti, V, Nb, Ta, Mo or W, the gap in r²SCAN is typically 0 to 15% below the measured edge of absorption, by our tests."], "values": {"electronic_permittivity": 3.16, "refractive_index": 1.78, "principal_refractive_indices": [1.739, 1.772, 1.82], "birefringence": 0.081, "reflectance_below_the_gap": 0.078, "electronic_polarisability_Å3_per_formula_unit": 14.0, "electronic_permittivity_tensor": [[3.3, 0, -0.06], [0, 3.14, 0], [-0.06, 0, 3.03]], "born_charges_e": [{"site": "K", "mean": 1.23, "tensor": [[1.11, 0, -0.03], [0, 1.11, 0], [0.01, 0, 1.46]]}, {"site": "Ti", "mean": 4.14, "tensor": [[4.67, 0, -0.18], [0, 4.52, 0], [-0.2, 0, 3.24]]}, {"site": "O1", "mean": -2.51, "tensor": [[-4.85, 0, 1.45], [0, -1.35, 0], [1.24, 0, -1.34]]}, {"site": "O2", "mean": -1.76, "tensor": [[-1.05, 0, 0.09], [0, -1.16, 0], [0, 0, -3.06]]}, {"site": "O3", "mean": -2.36, "tensor": [[-2.31, 0, -0.61], [0, -3.8, 0], [-0.43, 0, -0.97]]}]}, "structure": {"cell": {"a": 11.369, "b": 3.782, "c": 6.619, "beta": 99.8}, "sites": [["K", "4i", 0.4042, 0, 0.6511], ["Ti", "4i", 0.1476, 0, 0.9066], ["O", "2a", 0, 0, 0], ["O", "4i", 0.1255, 0, 0.6443], ["O", "4i", 0.3226, 0, 0.014]], "relaxed_in": "r²SCAN", "starting_structure": "a calculated one from the Materials Project"}, "ground_state": {"method": "r²SCAN", "program": "dft", "energy_above_hull_meV_per_atom": 0, "magnetic_order": "none"}, "run_times": {"this_property": ["HSE06 single point (9 atoms, 16 k-points): 8 s on 16 vCPUs (AMD EPYC).", "HSE06 DFPT permittivity and Born charges with their ground state (9 atoms, 16 k-points, further k-points of its own for the field's response): 26 s on 16 vCPUs (AMD EPYC).", "Together these used 9.1 vCPU-minutes."]}}